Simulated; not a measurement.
{"formula": "CsSnCl3", "space_group": "Pm-3m", "property": "Seebeck coefficient against doping and temperature", "of": {"carriers": "electrons"}, "method": {"name": "Boltzmann equation at a constant relaxation time, on r²SCAN's bands with spin–orbit coupling and without rVV10", "program": "The DFT code and BoltzTraP2 26.3.1", "known_error": "In our tests on 18 doped crystals with gaps under 1 eV in r²SCAN, it missed 76 measured coefficients by 24 μV/K in the median, and nine in ten by under 100."}, "notes": ["BoltzTraP2 interpolated the bands from 52 k-points that symmetry leaves distinct, and misses further points near the edges by about 1 meV.", "Each mass is that of one parabolic band with as many electrons and the same conductivity or Seebeck coefficient. Those are of the electrons alone, and count the undoped crystal's own among them.", "While one sign of carrier conducts, the coefficient depends on how the relaxation time changes with energy, and not on its length. The second set of values has scattering in proportion to the density of states, which in doped crystals missed measurements by more, nearly always falling short, and sometimes had the wrong sign.", "Doping only moves the Fermi level in the static crystal's bands, which is crude at 10²¹ per cm³. Phonon drag and polarons are left out, and whether the crystal can be so doped or so heated isn't calculated.", "The remaining notes are on the crystal's structure and ground state.", "A real form can lie above another if it is made at high pressure or temperature. DFT can also misrank two forms, as r²SCAN puts rutile above anatase, and hcp Co above bcc.", "With spin–orbit coupling a gap in r²SCAN+rVV10 is usually too narrow, so it needn't be nearer the real one than the gap without."], "caution": "Some of these results are doubtful; see the notes after them.", "structure": {"cell": {"a": 5.521}, "sites": [["Cs", "1a", 0, 0, 0], ["Sn", "1b", 0.5, 0.5, 0.5], ["Cl", "3c", 0, 0.5, 0.5]], "relaxed_in": "r²SCAN+rVV10", "starting_structure": "a calculated one from the Materials Project"}, "values": {"net_doping_per_cm3": [1e+18, 1e+19, 1e+20, 1e+21], "seebeck_coefficient_microvolt_per_K": {"300 K": [-256, -113, -54, null], "600 K": [-386, -214, -107, null], "900 K": [-271, -295, -160, null]}, "seebeck_coefficient_with_scattering_by_density_of_states_microvolt_per_K": {"300 K": [-178, -37, -14, null], "600 K": [-275, -108, -29, null], "900 K": [54, -161, -52, null]}, "conductivity_over_relaxation_time_1e18_per_ohm_m_s": {"300 K": [0.15, 1.1, 7.1, null], "600 K": [0.11, 0.94, 6.9, null], "900 K": [0.12, 0.81, 6.6, null]}, "undoped_seebeck_coefficient_microvolt_per_K": {"300 K": 314, "600 K": 213, "900 K": 159}, "undoped_seebeck_coefficient_with_scattering_by_density_of_states_microvolt_per_K": {"300 K": 608, "600 K": 380, "900 K": 282}, "undoped_conductivity_over_relaxation_time_1e18_per_ohm_m_s": {"300 K": 3.5e-05, "600 K": 0.011, "900 K": 0.11}, "undoped_carriers_of_each_sign_per_cm3": {"300 K": 72000000000000.0, "600 K": 3e+16, "900 K": 3.3e+17}, "fermi_level_above_the_conduction_band_bottom_eV": {"300 K": [-0.01, 0.08, 0.26, null], "600 K": [-0.09, 0.04, 0.24, null], "900 K": [-0.21, -0.03, 0.21, null]}, "conductivity_mass_in_electron_masses": {"300 K": [0.19, 0.25, 0.4, null], "600 K": [0.27, 0.3, 0.41, null], "900 K": [0.33, 0.35, 0.43, null]}, "seebeck_mass_in_electron_masses": {"300 K": [0.15, 0.19, 0.4, null], "600 K": [0.22, 0.25, 0.42, null], "900 K": [0.31, 0.33, 0.48, null]}, "highest_power_factor_over_relaxation_time_1e10_W_per_m_K2_s": {"300 K": 3.8, "600 K": 17, "900 K": 38}, "doping_at_that_power_factor_per_cm3": {"300 K": 5e+20, "600 K": 5e+20, "900 K": 6e+20}, "seebeck_coefficient_at_that_power_factor_microvolt_per_K": {"300 K": -38, "600 K": -75, "900 K": -107}, "with_a_coefficient_of_at_least_100_microvolt_per_K": {"highest_power_factor_over_relaxation_time_1e10_W_per_m_K2_s": {"300 K": 1.5, "600 K": 8.2}, "doping_at_that_power_factor_per_cm3": {"300 K": 1e+19, "600 K": 1e+20}, "seebeck_coefficient_at_that_power_factor_microvolt_per_K": {"300 K": -100, "600 K": -101}}, "gap_of_these_bands_eV": 0.5}, "ground_state": {"method": "r²SCAN+rVV10", "program": "dft", "energy_above_hull_meV_per_atom": 27, "magnetic_order": "none"}, "notes_on_the_results": {"notes": ["The undoped crystal's own electrons and holes change the coefficient by 10 μV/K or more up to 10¹⁸ per cm³ at 900 K, and the second set's often at heavier doping and lower temperature too. Those values hang on the gap, and on giving electrons and holes the same relaxation time. r²SCAN usually makes a gap too narrow. HSE06 gives these bands a gap of 0.81 eV.", "The bands have a gap of 0.50 eV, against a gap of 0.84 eV without spin–orbit coupling.", "Within 0.3 eV of their bottom, the conduction bands have minima at R (one valley). Valleys with a barrier of under 15 meV between them count as one.", "The undoped values hang on the gap, and the coefficient above all on the assumption that electrons and holes have the same relaxation time. At 300 and 600 K they hold only for a perfect crystal, since a real one's defects can outnumber so few carriers.", "A null Seebeck coefficient at one doping is where the Fermi level would lie over 0.5 eV beyond the gap, which wasn't calculated.", "The highest power factor is sought among the dopings of 10¹⁷ to 10²¹ per cm³ that give the coefficient the carriers' own sign, and leave the Fermi level within 0.5 eV of the gap. At 300, 600 and 900 K it is still rising at one of those limits. At 300 and 600 K its coefficient is under 100 μV/K in size, so the carriers' own conduction of heat would leave a poor thermoelectric.", "The remaining notes are on the crystal's structure and ground state.", "The crystal lies 27 meV per atom above another structure of this formula, a measured one (COD 1527954) in space group P2_1/c.", "At its size, the gap in r²SCAN+rVV10 is typically 20 to 40% too narrow, by our tests, and can be under half the real one."]}, "run_times": {"this_property": ["r²SCAN single point, 2 runs (5 atoms): 5 s (256 k-points) and 6 s (54 k-points) on 4 vCPUs (AMD EPYC).", "r²SCAN single point with band energies, 2 runs (5 atoms, 128 k-points): 6 s (bands at 48 k-points) and 6 s (bands at 2 k-points) on 4 vCPUs (AMD EPYC).", "r²SCAN+SOC single point with band energies, 4 runs (5 atoms, 108 k-points): from 13 s (bands at 8 k-points) to 24 s (bands at 34 k-points) on 4 vCPUs (Intel Xeon), summing to 70 s.", "BoltzTraP2, band interpolation and Boltzmann transport (5 atoms, 4 bands, 52 irreducible k-points): 6 s on 4 vCPUs (AMD EPYC).", "BoltzTraP2, band interpolation and search for valleys (5 atoms, 4 bands, 52 irreducible k-points): 6 s on 4 vCPUs (AMD EPYC).", "Together these used 7.0 vCPU-minutes."]}}